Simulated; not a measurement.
{"formula": "Cs2BeBr4", "space_group": "Pnma", "property": "band gap", "method": {"name": "HSE06, without phonons or spin–orbit coupling, but for the values that name the coupling", "program": "dft"}, "structure": {"cell": {"a": 10.041, "b": 7.443, "c": 12.92}, "sites": [["Cs", "4c", 0.0285, 0.25, 0.1691], ["Cs", "4c", 0.3502, 0.25, 0.895], ["Be", "4c", 0.2529, 0.25, 0.5815], ["Br", "4c", 0.1939, 0.25, 0.4183], ["Br", "4c", 0.4706, 0.25, 0.6048], ["Br", "8d", 0.1695, 0.0095, 0.6535]], "relaxed_in": "r²SCAN+rVV10", "starting_structure": "a guess, made by putting other elements into another crystal's structure, and relaxing or resizing it with learned potentials"}, "values": {"band_gap_eV": 5.94, "gap_type": "direct", "valence_top_at": "Γ", "conduction_bottom_at": "Γ", "least_direct_gap_eV": 5.94, "band_gap_with_spin_orbit_eV": 5.86}, "ground_state": {"method": "r²SCAN+rVV10", "program": "dft", "energy_above_hull_meV_per_atom": 0, "band_gap_eV": 5.34, "magnetic_order": "none"}, "notes_on_the_results": {"notes": ["The gap with spin–orbit coupling is HSE06's, less the 0.08 eV that the coupling takes from the gap in r²SCAN on this structure."], "on_the_method": {"known_error": "In our tests on ten ionic halides to which it gave 4 to 6 eV, HSE06 was 1.1 to 2.6 eV narrower than the measured band gap."}}, "run_times": {"this_property": ["HSE06 single point with band energies (28 atoms, 8 k-points, bands at 5 k-points): 27 s on 32 vCPUs (Intel Xeon).", "r²SCAN single point (28 atoms, 12 k-points): 23 s on 4 vCPUs (Intel Xeon).", "r²SCAN single point (28 atoms, 54 k-points): 18 s on 16 vCPUs (Intel Xeon).", "r²SCAN single point with band energies, 3 runs (28 atoms, 12 k-points): from 12 s (bands at 10 k-points) to 32 s (bands at 46 k-points) on 16 vCPUs (Intel Xeon), summing to 56 s.", "r²SCAN+SOC single point with band energies (28 atoms, 12 k-points, with a search for the band edges over many further k-points): 15 s on 16 vCPUs (AMD EPYC).", "Together these used 40 vCPU-minutes.", "Of these, the runs added for a study of the band edges with spin–orbit coupling (methods run: r²SCAN, r²SCAN+SOC) used 25 vCPU-minutes.", "A calculation may also rest on runs that weren't added for it."]}}